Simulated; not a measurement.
{"formula": "InGeTe3", "space_group": "P-31m", "property": "point defect", "of": {"defect": "I on Te's site"}, "method": {"name": "r²SCAN+rVV10 supercell at one k-point, searched from several starting structures in PBEsol, corrected for its size, and set against HSE06's band edges", "program": "VASP 6.6.1, with our DFT code for the band edges and the permittivity, and pydefect 0.10.1 for the correction", "known_error": "Twenty donors' levels were 0.15 eV from measured ones on average, but the seven deeper than 0.1 eV were 0.4 off and the worst 1.4; formation energies were 0.5 eV off for Schottky and Frenkel pairs, nearly all in halides, and a like calculation of neutral oxygen vacancies was 0.8 eV off."}, "notes": ["Charges from +1 to −1 were calculated, in a supercell of 50 atoms whose images lie 10.2 Å apart. There, at one mean-value k-point, away from Γ, VASP relaxed twelve defect structures with PBEsol, and then, with r²SCAN+rVV10, the best at each charge that the defect held. A relaxation stops, often at its first step in the second functional, once it is predicted to gain under 4 meV more in the first or 8 meV in the second, and that gain is counted. One that runs out of steps may have up to 50 meV left. The size correction (after Kumagai and Oba) uses a static permittivity of 10 to 22 by axis.", "I₂ is taken as no richer than at 1000 K and 1 bar, and all else is at 0 K.", "Only the nearest neighbours are listed, so longer bonds may be left out.", "The remaining notes are on the crystal's structure and ground state.", "Without spin–orbit coupling, a narrow gap in r²SCAN+rVV10 of a compound of Sb, Te, Hg or Tl can be too wide as well as too narrow.", "With spin–orbit coupling a gap in r²SCAN+rVV10 is usually too narrow, so it needn't be nearer the real one than the gap without."], "values": {"host_band_gap_eV": 1.05, "stable_charges": [1, 0], "transition_levels": [{"charges": "+1/0", "above_valence_band_eV": 1.04, "below_conduction_band_eV": 0.01, "kind": "shallow donor"}], "formation_energy_with_fermi_level_at_valence_band_top_eV": {"+1": 0.24, "0": 1.28, "-1": 2.44}, "formation_energy_with_fermi_level_in_mid_gap_eV": 0.76, "growth_for_these_energies": {"favours_the_defect": "most", "chemical_potentials_from_elements_at_0_K_eV": {"I": -1.06, "Te": -0.19}, "in_equilibrium_with": ["elemental Ge", "I₂ gas at 1000 K and 1 bar", "solid In₂Te₃ from our own calculations"]}}, "structure": {"cell": {"a": 7.145, "c": 7.215}, "sites": [["In", "2c", "1/3", "2/3", 0], ["Ge", "2e", 0, 0, 0.1667], ["Te", "6k", 0.3468, 0, 0.2639]], "relaxed_in": "r²SCAN+rVV10", "starting_structure": "a calculated one, made by putting other elements into a structure from the Materials Project or the Crystallography Open Database and relaxing it with the learned potential PET-OMat"}, "ground_state": {"method": "r²SCAN+rVV10", "program": "our DFT code", "energy_above_hull_meV_per_atom": 0, "magnetic_order": "none"}, "notes_on_the_results": {"notes": ["Aligned by the mean electrostatic potential, HSE06's valence-band top lies 0.18 eV below r²SCAN+rVV10's, and its conduction-band bottom 0.14 eV above r²SCAN+rVV10's, whose gap is 0.73 eV with the supercell's settings. These values leave out spin–orbit coupling, which narrows the ground state's gap by 0.24 eV. Unless it is said below, a deep level stays put while those edges move, so its depth changes by that edge's shift.", "The level (+1/0) is shallow: no deeper state of its electron was found by a search that began in PBEsol, and a hydrogen-like model with a calculated band mass of 0.27 free-electron masses binds it by roughly 0.013 eV. No negative state was found to be stable in the gap (though the crossing (+1/−1) lies only 0.05 eV inside the conduction band).", "At a charge of +1, it has 1 Ge at 2.63 Å, where Te had 1 Ge at 2.58 Å and 2 In at 3.01 Å (of which 2 In are now 3.41 to 3.44 Å away).", "At a charge of −1 it or the atoms near it can rearrange, but the best such structure that was found misses being stable by 0.12 eV where it comes nearest: it has 2 Ge at 2.99 to 3.63 Å and 2 In at 3.06 to 3.11 Å, where Te had 1 Ge at 2.58 Å and 2 In at 3.01 Å, and lies 0.4 Å off the site, and 2 Ge atoms have moved 0.9 to 1.1 Å off their sites."]}, "run_times": {"this_property": ["Our DFT code, r²SCAN single point, 2 runs (10 atoms): 10 s (4×4×4 k-mesh) and 15 s (150 k-points) on 4 vCPUs (AMD EPYC).", "Our DFT code, r²SCAN single point with band energies (10 atoms, 81 k-points, bands at 65 k-points): 20 s on 16 vCPUs (Intel Xeon).", "Our DFT code, r²SCAN single point with band energies, 4 runs (10 atoms): from 11 s (4×4×4 k-mesh, bands at 4 k-points) to 24 s (81 k-points, bands at 54 k-points) on 4 vCPUs (AMD EPYC), summing to 68 s.", "Our DFT code, HSE06 single point with band energies (10 atoms, 4×4×4 k-mesh, bands at 5 k-points): 2.1 min on 16 vCPUs (AMD EPYC).", "Our DFT code, r²SCAN DFPT Γ-point phonons, permittivity and Born charges with their ground state (10 atoms, 81 k-points, further k-points of its own for the field's response): 75 s on 16 vCPUs (AMD EPYC).", "pydefect, finite-size charge corrections, 11 runs: 2 to 3 s each on 4 vCPUs, summing to 23 s.", "Its runs, timed or not, include those on the perfect crystal, and any on an element, but not those behind its hull of competing phases."]}}